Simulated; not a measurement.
{"formula": "CdVI4", "space_group": "C2/m", "property": "magnetic ground state among collinear orders", "method": {"name": "r²SCAN+U+rVV10 (U = 1 eV on V)", "program": "dft", "known_error": "On oxides and halides with a U in our tests, it told rightly whether a magnet has a net moment or is an antiferromagnet in 158 of 184, missed measured ordered moments by 0.3 μB on average, and gave an order to 10 of 11 that really have none. Its competing phases and elements may have used any of our builds. Put on one zero, their energies agreed within 0.13 meV per atom in nine of ten, but about one magnetic run in fifty ended in another state."}, "notes": ["The moments are spins alone, and a site's is that within a sphere whose radius is about 0.4 of its atom's shortest bond.", "The values with spin–orbit coupling rest on a further run, with no atom moved and the spins started along c. All the others leave it out.", "In our tests on five chlorides and bromides, the gap in r²SCAN with a U was up to 1.5 eV too narrow."], "caution": "Some of these results are doubtful; see the notes after them.", "structure": {"cell": {"a": 15.448, "b": 4.169, "c": 7.261, "beta": 118.2}, "sites": [["Cd", "2a", 0, 0, 0], ["V", "2d", 0, 0.5, 0.5], ["I", "4i", 0.1204, 0, 0.4648], ["I", "4i", 0.3768, 0, 0.0551]], "relaxed_in": "r²SCAN+U+rVV10 (U = 1 eV on V)", "starting_structure": "a calculated one from the Alexandria database"}, "values": {"magnetic_order": "antiferromagnetic", "kind_of_order_is_decided_in_this_method": true, "net_moment_μB_per_formula_unit": 0.0, "site_moments_μB": {"V": [2.7, -2.7]}, "with_spin_orbit": {"sizes_of_spin_moments_μB": {"V": 2.7}}, "without_it_on_the_same_k_points": {"sizes_of_spin_moments_μB": {"V": 2.7}}, "list_of_orders": [{"order": "the ground state's order (spins opposed in none of the V–V pairs at 4.17 Å, all at 7.26 Å and none at 7.99 Å)", "energy_meV_per_magnetic_atom": -4.0}, {"order": "spins opposed in none of the V–V pairs at 4.17 Å, all at 7.26 Å and all at 7.99 Å", "energy_meV_per_magnetic_atom": -3.6}, {"order": "parallel spins", "energy_meV_per_magnetic_atom": 0}, {"order": "spins opposed in none of the V–V pairs at 4.17 Å, none at 7.26 Å and all at 7.99 Å", "energy_meV_per_magnetic_atom": 0.2}, {"order": "spins opposed in all of the V–V pairs at 4.17 Å, all at 7.26 Å and half at 7.99 Å", "energy_meV_per_magnetic_atom": 5.2}]}, "ground_state": {"method": "r²SCAN+U+rVV10", "program": "dft", "energy_above_hull_meV_per_atom": 2}, "notes_on_the_results": {"notes": ["By their coarse meshes of k-points, the list's energies can be several meV off.", "Spins are parallel out to 4.17 Å, and opposed in all of the V–V pairs at 7.26 Å and in none at 7.98 Å.", "This is the lowest state found from 11 collinear starts. The list's distances and energies, per V, are from rougher runs with fewer k-points, on the structure relaxed from parallel spins. With the two compared states relaxed and with the full k-points, this state lies 3.9 meV per V below parallel spins. The list leaves out further states, from +5.3 up."]}}